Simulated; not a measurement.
{"property": "formation energy and charge levels of a defect in a 2D semiconductor or insulator", "host": "monolayer PdS₂ (pentagonal)", "formula": "PdS2", "defect": "F on a site of S", "symbol": "F_S", "series": ["Atoms on a site of S, in monolayer PdS₂, with what is put in changing", "Monolayers with F on the site of an anion, with the host changing"], "method": "Plane-wave PAW DFT in our DFT code, on a free-standing monolayer that repeats only in its plane, with no symmetry and no vibrations. r²SCAN+rVV10 made 84 rough relaxations in a cell of 48 sites at one k-point, from different sites, remade bonds, random moves and net spins, and from the lowest neutral shapes among 120 relaxations in the learned potential PET-MAD and in another. r²SCAN+rVV10 relaxed the lowest few at each charge in the main cell of 72 sites at Γ, and HSE06, which has no dispersion here, relaxed the lowest few of those, and each charge's shape at the next. r²SCAN+rVV10 also tried HSE06's lowest. rev-vdW-DF2 relaxed only r²SCAN+rVV10's lowest, or failing that HSE06's. Each of these three functionals has its own lattice, which is held. Forces were brought under 0.025 eV/Å. The charges from −2 to +2 were tried. The screened hybrid is a single point on HSE06's structure. It is r²SCAN with a share of exact exchange that follows the sheet's calculated screening, from 7% at short range to 100% at long range. Spin–orbit coupling is only in the values that name it, which are single points with any moment along the normal. Each listed charge's lowest state in the main cell was tested by our DFT code's search for lower electronic states. A charged cell is corrected to a lone defect by our own form of the dielectric-slab correction (after Komsa and others, Phys. Rev. X 4, 031044), with r²SCAN+rVV10's static polarisabilities and the far atoms' potentials. The large cell has 180 sites.", "lab_check_and_known_error": "This kind missed its lab check for levels, sites and ionisation energies, and passed it for the type of doping. The levels were measured by tunnelling in Mo and W dichalcogenides on substrates, while these sheets are free, and are themselves uncertain by 0.1 to 0.35 eV. With spin–orbit shifts added, HSE06's one-electron levels missed 21 measured depths by 0.30 eV on average (14% of the gap, against a mark of 10%), mostly by being shallower, and ordered 87% of clearly different pairs rightly. Its charge transition levels missed 12 by 0.29 eV (15%), the screened hybrid's by 0.27 (14%), and both ordered only 55% rightly. HSE06 had the measured type of doping in 24 of 26 cases, and the site, shape or spin in 10 of 14, some of them measured on thicker crystals, and two hosts' ionisation energies missed by 3% on average. Before doubtful measurements were set aside those were 25 of 29, 10 of 15 and, for three hosts, 6%. No formation energy was checked against a measurement. In r²SCAN+rVV10, and mostly in Mo and W dichalcogenides, a cell about twice as large moved formation energies and levels by 0.02 eV on average (under 1% of the mean energy or gap), though a shallow carrier's can move by 0.2. In that functional VASP repeated 49 formation energies to 0.02 eV on average (0.7% of their mean size), and 99 levels to under 0.01 eV (0.3% of the gap). In 59 cases from across this kind, a search with three times the starts found an HSE06 state that was over 0.1 eV lower (4% of a typical gap) at 10 of 195 charges, by up to 0.85 eV, though at none in a Mo or W dichalcogenide.", "definitions": "A defect counts as named while its guests stay near their sites and no other atom leaves its own by most of a bond. Other defects of the same atoms, such as swaps, weren't searched in full. Charge transition levels are thermodynamic, between the lowest shapes and spins found at each charge, and include the weakly screened energy of charging a sheet in vacuum. Of the band gaps, only the screened hybrid's and G₀W₀'s have that energy too, so a level just beyond another method's edge (a negative depth) can be inside a free sheet's gap. The screened hybrid's depths can be a few tenths of an eV too large, as its gap is mostly wider than G₀W₀'s and lacks spin–orbit coupling. A substrate or a dielectric would narrow the gap, and make donors and acceptors shallower. A carrier spreads over the cell if its mean weight on the outer half of the atoms is over 60% of that on all. A charge that is only such a carrier isn't counted, and a method that doesn't hold a charge has no value for its levels. A defect that is positive at mid-gap acts as a donor, and one that is negative as an acceptor, while a neutral one may still be a deep trap. There two charges are given where a level lies within 0.1 eV, and a neutral defect's spread carrier counts as given up. The screening length is 2π times the in-plane polarisability. One-electron levels are Kohn–Sham eigenvalues above that method's valence band, aligned by the far atoms with no charge correction. They're among the ten bands on either side of the last filled one, less those that spread over the cell. Without spin or spin–orbit coupling each holds two electrons. HSE06's solid reservoirs have r²SCAN+rVV10's cells, which are scaled to its own minimum unless they hold layers, chains or molecules. In a limit that is rich in one of the host's elements, the monolayer sets the other's, and no further compound is considered. A method in which the monolayer is unstable against its elements has no such limits. Heights count from the bent sheet, and nearest atoms are in Å from the defect's middle, with z along the normal. Moments are Hirshfeld's. A small v is a vacancy.", "notes": ["HSE06 suits metals poorly, so its formation energies that rest on metallic Pd are less sure, though the levels don't rest on that. In HSE06, r²SCAN+rVV10 and rev-vdW-DF2 that metal has a cohesion of about 3.0, 4.4 and 4.0 eV an atom.", "F_S(+1) ended with another shape in rev-vdW-DF2 than it started with.", "At the charge +2, r²SCAN+rVV10 didn't hold a further hole at the defect.", "In r²SCAN+rVV10 the level to the charge -2 lies well inside the conduction band, and isn't listed."], "host_values": {"lattice_constants_Å": {"HSE06": [5.427, 5.524], "r²SCAN+rVV10": [5.407, 5.526], "rev-vdW-DF2": [5.435, 5.551]}, "bonds_in_HSE06_Å": {"S–S": [2.08], "Pd–S": [2.31, 2.32]}, "band_gap_eV": {"HSE06": 2.19, "screened hybrid": 2.76, "r²SCAN+rVV10": 1.44, "rev-vdW-DF2": 1.3, "r²SCAN+rVV10 with spin–orbit coupling": 1.41, "G₀W₀ from r²SCAN, on HSE06's structure": 2.49}, "valence_band_from_the_vacuum_eV": {"HSE06": -6.2, "screened hybrid": -6.53, "r²SCAN+rVV10": -5.75, "rev-vdW-DF2": -5.78, "r²SCAN+rVV10 with spin–orbit coupling": -5.75}, "static_screening_length_in_r²SCAN+rVV10_Å": 24.8, "formation_energy_eV_per_formula_unit": {"HSE06": -1.29, "r²SCAN+rVV10": -0.65, "rev-vdW-DF2": -0.58}}, "formation_energy_when_neutral_eV": {"from F₂ gas and α-S": {"HSE06": -0.36, "r²SCAN+rVV10": -0.75, "rev-vdW-DF2": -0.62, "r²SCAN+rVV10 in the large cell": -0.75}, "on the two limits": "They are lower bounds, since a guest's own compounds with the host's elements may form first, which can raise them by several eV.", "S-rich, with F from F₂ gas": {"HSE06": -0.36, "r²SCAN+rVV10": -0.75, "rev-vdW-DF2": -0.62}, "Pd-rich, with F from F₂ gas": {"HSE06": -1.0, "r²SCAN+rVV10": -1.07, "rev-vdW-DF2": -0.91}}, "charge_with_the_Fermi_level_at_mid_gap": {"HSE06": "0", "screened hybrid": "0", "r²SCAN+rVV10": "0", "rev-vdW-DF2": "0"}, "charges_stable_within_the_gap": {"HSE06": [0, -1], "screened hybrid": [0, -1]}, "charge_transition_levels": [{"transition": "(+1/0)", "from_the_vacuum_eV": {"HSE06": -6.53, "screened hybrid": -6.66, "rev-vdW-DF2": -6.27}, "above_the_valence_band_eV": {"HSE06": -0.32, "screened hybrid": -0.14, "rev-vdW-DF2": -0.49}, "below_the_conduction_band_eV": {"HSE06": 2.51, "screened hybrid": 2.89, "rev-vdW-DF2": 1.79}}, {"transition": "(0/-1)", "from_the_vacuum_eV": {"HSE06": -4.42, "screened hybrid": -4.46, "r²SCAN+rVV10": -4.46, "rev-vdW-DF2": -4.65, "r²SCAN+rVV10 with spin–orbit coupling": -4.46, "r²SCAN+rVV10 in the large cell": -4.46}, "above_the_valence_band_eV": {"HSE06": 1.79, "screened hybrid": 2.07, "r²SCAN+rVV10": 1.29, "rev-vdW-DF2": 1.13, "r²SCAN+rVV10 with spin–orbit coupling": 1.28, "r²SCAN+rVV10 in the large cell": 1.29}, "below_the_conduction_band_eV": {"HSE06": 0.4, "screened hybrid": 0.69, "r²SCAN+rVV10": 0.15, "rev-vdW-DF2": 0.17, "r²SCAN+rVV10 with spin–orbit coupling": 0.13, "r²SCAN+rVV10 in the large cell": 0.14}}], "agreement_of_the_methods": "HSE06, r²SCAN+rVV10 and rev-vdW-DF2 agree on the sign of the formation energy from the elements, and span 0.39 eV, or 52% of the largest. HSE06, screened hybrid, r²SCAN+rVV10 and rev-vdW-DF2 agree on its charge at mid-gap. From the vacuum, the 3 functionals' (+1/0) levels span 0.39 eV, or 18% of HSE06's gap. From the vacuum, the 4 functionals' (0/-1) levels span 0.23 eV, or 11% of HSE06's gap.", "states": [{"charge": 1, "method": "HSE06", "net_spin_μB": 0, "structure": "One F lies 0.58 Å inwards and 0.14 Å sideways from a site of S, with 1 S at 1.76 Å and 2 Pd at 2.32 and 2.35 Å.", "Bader_charges_e": ["F -0.65"], "one_electron_levels_in_the_gap_eV": {"HSE06": ["1.45: empty, 51% on S, 40% on Pd, 9% on F", "1.86: empty, 49% on Pd, 48% on S", "2.13: empty, 52% on S, 45% on Pd"]}, "charge_correction_eV": 0.71, "nearest_atoms": ["F 0.00 0.00 -0.07", "S -1.10 1.16 -0.81", "Pd 2.25 0.53 -0.17", "Pd -0.53 -2.28 -0.24", "S 1.63 -2.80 0.44", "Pd -3.16 0.48 -0.08", "S 1.71 2.64 0.56", "Pd -0.46 3.21 -0.08", "S -2.71 -1.70 -0.77", "S 2.81 -1.65 -0.83"]}, {"charge": 0, "method": "HSE06", "net_spin_μB": 1, "structure": "One F lies 0.16 Å inwards and 0.33 Å sideways from a site of S, with 2 Pd at 2.09 Å. From it, that site's other neighbours are 1 S at 2.67 Å. The sheet bends by 0.2 Å across the cell.", "largest_moments_μB": ["S 0.74", "Pd 0.09", "Pd 0.07"], "Bader_charges_e": ["F -0.68"], "one_electron_levels_in_the_gap_eV": {"HSE06": ["2.15: up, empty, 49% on Pd, 47% on S", "1.58: down, empty, 72% on S, 22% on Pd, 6% on F", "2.18: down, empty, 49% on S, 48% on Pd"], "r²SCAN+rVV10 with spin–orbit coupling": ["0.81: empty", "1.37 (×2): empty"]}, "nearest_atoms": ["F 0.00 0.00 0.36", "Pd 1.89 0.76 -0.11", "Pd -0.73 -1.93 -0.01", "S -1.54 1.59 -1.12", "S 1.40 -2.55 0.63", "S 2.49 -1.39 -0.71", "S 1.24 2.91 0.47", "S -2.88 -1.31 -0.68", "Pd -3.49 0.88 -0.16", "Pd -0.87 3.59 -0.27"]}, {"charge": -1, "method": "HSE06", "net_spin_μB": 0, "structure": "One F lies 0.13 Å outwards and 0.46 Å sideways from a site of S, with 2 Pd at 2.08 Å. From it, that site's other neighbours are 1 S at 3.02 Å. The sheet bends by 0.2 Å across the cell.", "Bader_charges_e": ["F -0.68"], "one_electron_levels_in_the_gap_eV": {"HSE06": ["0.15: filled, 70% on S, 30% on Pd", "0.21: filled, 62% on S, 38% on Pd", "1.04: filled, 76% on S, 20% on Pd"], "r²SCAN+rVV10 with spin–orbit coupling": ["0.09 (×2): filled", "0.15 (×2): filled", "0.86 (×2): filled"]}, "charge_correction_eV": 0.77, "nearest_atoms": ["F 0.00 0.00 0.71", "Pd 1.78 0.82 0.00", "Pd -0.79 -1.84 0.16", "S -1.68 1.66 -1.17", "S 1.33 -2.50 0.77", "S 2.38 -1.33 -0.59", "S 1.08 2.97 0.49", "S -2.90 -1.17 -0.59", "Pd -3.60 0.97 -0.12", "Pd -0.99 3.68 -0.28"]}], "lowest_neutral_shapes_of_the_search": [{"method": "r²SCAN+rVV10, roughly, in the small cell", "above_the_lowest_eV": 0.0, "net_spin_μB": 1, "structure": "One F lies 0.16 Å inwards and 0.33 Å sideways from a site of S, with 2 Pd at 2.10 Å. From it, that site's other neighbours are 1 S at 2.63 Å. The sheet bends by 0.2 Å across the cell."}, {"method": "r²SCAN+rVV10, roughly, in the small cell", "above_the_lowest_eV": 0.94, "net_spin_μB": 1, "structure": "One Pd lies 0.32 Å inwards and 1.08 Å sideways from a site of S, with 1 F at 2.05 Å, 3 S at 2.27, 2.30 and 2.77 Å and 2 Pd at 3.03 and 3.34 Å. One F lies 0.78 Å outwards and 0.73 Å sideways from a site of S, with 2 Pd at 2.05 Å. A site of Pd is empty, and around it S–S is 3.22 and 3.26 Å, against 3.19 and 3.37 Å in the perfect sheet. Those two sites are 2.32 Å apart. The sheet bends by 0.2 Å across the cell."}, {"method": "r²SCAN+rVV10, roughly, in the small cell", "above_the_lowest_eV": 1.37, "net_spin_μB": 1, "structure": "One F lies 0.90 Å outwards and 0.96 Å sideways from a site of S, with 1 S at 1.66 Å. From it, that site's other neighbours are 2 Pd at 3.29 and 3.35 Å. The sheet bends by 0.2 Å across the cell."}], "run_times": ["r²SCAN+rVV10 single point in our DFT code (48 atoms): 17 s on 4 vCPUs (AMD EPYC).", "r²SCAN+rVV10 rough relaxations of the search, up to eight in turn, in our DFT code, 19 runs (48 atoms): 47 to 1,138 s each on 4 vCPUs (AMD EPYC 9755).", "relaxations with a learned potential, and not DFT (48 atoms): 3 s on one shared H100.", "relaxations with the learned potential PET-MAD, and not DFT (48 atoms): 96 s on 16 vCPUs (AMD EPYC).", "r²SCAN+rVV10 single point in our DFT code, 4 runs (72 atoms): 37 to 85 s each on 16 vCPUs (AMD EPYC, AMD EPYC 9755, Intel Xeon, Intel Xeon Platinum 8488C).", "r²SCAN+rVV10 relaxation in our DFT code, 11 runs (72 atoms): 64 to 255 s each on 16 vCPUs (AMD EPYC 9755, Intel Xeon 6975P-C, Intel Xeon Platinum 8488C).", "HSE06 single point in our DFT code (72 atoms): 9 s on one H200.", "HSE06 relaxation in our DFT code, 7 runs (72 atoms): 14 to 27 s each on one H100.", "HSE06 search for a lower electronic state in our DFT code, 3 runs (72 atoms): 27 to 39 s each on one H100.", "r²SCAN+rVV10 search for a lower electronic state in our DFT code, 3 runs (72 atoms): 217 to 320 s each on 16 vCPUs (Intel Xeon 6975P-C, Intel Xeon Platinum 8488C).", "screened hybrid single point in our DFT code (72 atoms): 21 s on one H200.", "screened hybrid single point with a search for a lower electronic state in our DFT code, 3 runs (72 atoms): 32 to 71 s each on one H100.", "rev-vdW-DF2 single point in our DFT code (72 atoms): 27 s on 16 vCPUs (Intel Xeon).", "rev-vdW-DF2 relaxation with a search for a lower electronic state in our DFT code, 3 runs (72 atoms): 79 to 169 s each on 16 vCPUs (AMD EPYC, Intel Xeon 6975P-C).", "r²SCAN+rVV10 spin–orbit single point in our DFT code (72 atoms): 13 s on one H200.", "r²SCAN+rVV10 spin–orbit single point with a search for a lower electronic state in our DFT code, 2 runs (72 atoms): 15 to 24 s each on one H100.", "r²SCAN+rVV10 single point in our DFT code (180 atoms): 15 s on one H100.", "r²SCAN+rVV10 relaxation in our DFT code, 2 runs (180 atoms): 16 to 47 s each on one H100."]}